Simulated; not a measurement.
{"formula": "PbI2", "space_group": "P6_3mc", "property": "refractive index and optical absorption", "method": {"name": "r²SCAN+rVV10 by independent particles, moved to HSE06's gap, without excitons, local fields, phonons or spin–orbit coupling", "program": "dft", "known_error": "In our tests on 54 crystals with direct gaps over 1.2 eV, it missed the refractive index measured below the gap by 3% on average, while Abbe numbers were about a quarter too high, and absorption near the edge was often only half the measured."}, "notes": ["Local fields would lower the index and the absorption most for light polarised perpendicular to its layers. In our tests on four layered semiconductors, that index less the one within the layers was 0.2 to 0.6 too high, so a large birefringence may be half the real one, and a small one many times too small or of the wrong sign. If p, d or f levels of Pb and I form a band edge, spin–orbit coupling mixes them, which can brighten a weak or forbidden transition, though not one that parity forbids, and can shrink the spread between polarisations.", "The onsets share the error of HSE06's gap. In our tests on ten halides of Tl or Pb, HSE06 without spin–orbit coupling missed the measured gap by 0.3 eV on average, either way.", "In our tests on five halides of Tl or Pb, HSE06's gap with the coupling was 0.4 to 1.0 eV narrower than the measured one.", "The remaining notes are on the crystal's structure and ground state.", "Without spin–orbit coupling, the gap in r²SCAN+rVV10 of a halide of Tl or Pb is typically about 10% too narrow.", "With spin–orbit coupling a gap in r²SCAN+rVV10 is usually too narrow, so it needn't be nearer the real one than the gap without."], "caution": "Some of these results are doubtful; see the notes after them.", "structure": {"cell": {"a": 4.561, "c": 28.228}, "sites": [["Pb", "2b", "1/3", "2/3", 0], ["Pb", "2b", "1/3", "2/3", 0.2498], ["I", "2a", 0, 0, 0.0667], ["I", "2a", 0, 0, 0.3164], ["I", "2b", "1/3", "2/3", 0.4334], ["I", "2b", "1/3", "2/3", 0.6831]], "relaxed_in": "r²SCAN+rVV10", "starting_structure": "a calculated one from the Materials Project"}, "values": {"refractive_index_at_long_wavelengths": 2.46, "electronic_permittivity": 6.06, "refractive_index_at_589_nm": 2.66, "refractive_index_at_589_nm_by_polarisation": {"across c": 2.68, "along c": 2.62}, "birefringence_at_long_wavelengths": 0.041, "birefringence_at_589_nm": 0.059, "abbe_number": 9.7, "onset_of_direct_absorption_at_1_per_μm_eV": 3.25, "onset_above_band_gap_eV": 0.32, "onset_of_direct_absorption_at_10_per_μm_eV": 3.73, "direct_absorption_at_589_nm_per_μm": 0, "efficiency_of_an_ideal_solar_cell_0.5_μm_thick_by_direct_absorption_percent": 3.1}, "measured": ["Measured on PbI2 (P-3m1): electronic permittivity 7.2 (single crystal, in the basal plane, 300 K, spectroscopic ellipsometry).", "Measured on PbI2 (2H, P-3m1): electronic permittivity 6.1 (in the basal plane).", "Measured on PbI2 (2H, P-3m1): electronic permittivity 5.9 (along c).", "Measured on PbI2 (P-3m1): refractive index 2.7.", "Measured on PbI2 (P-3m1): refractive index 2.8 (at 589 nm, in the basal plane).", "Measured on PbI2 (P-3m1): refractive index 2.13 (at 589 nm, along c)."], "ground_state": {"method": "r²SCAN+rVV10", "program": "dft", "energy_above_hull_meV_per_atom": 0, "magnetic_order": "none"}, "notes_on_the_results": {"notes": ["Every transition is moved up by 0.35 eV, which makes the least direct gap 2.94 eV, as in HSE06. That is also its band gap.", "The transition across r²SCAN+rVV10's least direct gap, at Γ, is weak: its Kane energy 2|p|²/m is 0.80 eV, as a mean over polarisations (0.00 across c and 2.4 along c). The first transition at that point whose mean Kane energy is 1 eV or more lies 0.81 eV higher.", "Direct absorption that is under 1 per μm, but can still matter in a thick piece, begins at the least direct gap of 2.94 eV.", "Some polarisation reaches 1 per μm at 3.02 eV, and at 3.39 eV all of them do, a spread of 0.37 eV. By axis, it is first reached at 3.39 eV across c and 3.02 eV along c.", "Up to 10 eV, the mean ε₂, smoothed by 0.1 eV, has peaks of 18 at 4.9 eV, 1.5 at 7.3 eV and 5.1 at 8.4 eV.", "Sunlight (AM1.5G) offers 2.2 mA/cm² above the band gap of 2.94 eV, of which a film 500 nm thick on a mirror, with no reflection at its front, absorbs 1.3. With only the radiative loss of a perfect absorber with that gap, a film's efficiency would be 3.1%.", "Spin–orbit coupling, which is left out, narrows the least direct gap by 0.89 eV, and may move the onsets by as much. The absorption at 589 nm could then be much stronger. The Abbe number would be lower, with the edge so near to blue light. A solar cell's efficiency could be far from this one."]}, "run_times": {"this_property": ["HSE06 single point with band energies (12 atoms, 25 k-points, bands at 4 k-points): 63 s on 16 vCPUs (Intel Xeon).", "r²SCAN+rVV10 single point with independent-particle optics (12 atoms, 36 k-points, 181 bands, k·p interpolation between the k-points): 46 s on 4 vCPUs (AMD EPYC).", "r²SCAN+rVV10 single point with independent-particle optics (12 atoms, 36 k-points, 1 k-point for the optics, 33 empty bands): 30 s on 4 vCPUs (AMD EPYC).", "Together these used 22 vCPU-minutes."]}}